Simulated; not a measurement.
{"formula": "Ba2ZnFe2F14", "space_group": "Pc", "property": "relaxed structure and formation energy", "method": {"name": "r²SCAN+U (U = 2.5 eV on Fe)", "program": "dft", "known_error": "On oxides and halides with a U in our tests, it missed measured formation enthalpies by 0.03 eV per atom and volumes by 1% on average. Its competing phases and elements may have used any of our builds. Put on one zero, their energies agreed within 0.13 meV per atom in nine of ten, but about one magnetic run in fifty ended in another state."}, "notes": ["The hull is built from a list of measured and predicted phases of these elements, in the same method. Most of those were relaxed by a learned potential and then loosely by DFT, which in a few left the potential's cell as it was.", "The energies of the metals with a U, and of O₂, F₂ and Cl₂, each have a shift that is fitted to measured formation enthalpies.", "In our tests on fluorides of Cr and Co, the method favoured the metal's higher valence by about 0.2 eV per metal atom, which bears on the energy above the hull.", "A label such as Ba1 counts that element's sites, in the structure's order.", "The formation energy is relative to bcc Ba, hcp Zn, Fe's fitted energy and F₂'s fitted energy.", "Our list of phases has no other structure of this formula, so none was compared.", "The relaxed crystal is itself among the listed phases, one from the Materials Project.", "In our tests on five chlorides and bromides, the gap in r²SCAN with a U was up to 1.5 eV too narrow. We have tested no fluoride, whose gap may be several eV too narrow.", "r²SCAN+U can choose the wrong magnetic order, or give one to a crystal that really has none."], "caution": "Some of these results are doubtful; see the notes after them.", "values": {"formation_energy_eV_per_atom": -2.869, "energy_above_hull_meV_per_atom": 57, "band_gap_eV": 0.54, "gap_is_direct": true, "least_direct_gap_eV": 0.54, "density_g_per_cm3": 4.58, "volume_Å3_per_atom": 13.7, "magnetic_order": "ferrimagnetic", "kind_of_order_is_decided_in_this_method": false, "net_moment_μB_per_formula_unit": 8.0, "dimensions_of_bonding": 3, "is_polar": true, "nearest_neighbours_Å": {"Fe–F": 1.76, "Zn–F": 1.95, "F–F": 2.08, "Ba–F": 2.62}, "neighbours": {"Ba1 and Ba2": "12 F at 2.62 to 3.13 Å [BaF₁₂ anticuboctahedron]", "Zn": "6 F at 1.95 to 2.07 Å [ZnF₆ octahedron, angles 79 to 102°]", "Fe1": "6 F at 1.76 to 1.99 Å [FeF₆ octahedron, uneven bonds, angles 83 to 96°]", "Fe2": "6 F at 1.85 to 2.12 Å [FeF₆ octahedron, uneven bonds, angles 76 to 102°]", "F1, F4 and F12": "1 Zn at 1.98 to 2.05 Å, 1 Fe at 2.03 to 2.12 Å (Zn–F–Fe 102 to 131°) and 2 Ba at 2.81 to 3.13 Å", "F2 and F10": "1 Fe at 1.85 to 1.86 Å and 1 Ba at 2.63 to 2.66 Å", "F3": "1 Zn at 1.95 Å and 2 Ba at 2.79 and 2.81 Å", "F5, F8, F9, F11 and F13": "1 Fe at 1.76 to 1.89 Å and 2 Ba at 2.70 to 3.06 Å", "F6": "1 F at 2.08 Å and 2 Ba at 2.62 and 2.66 Å", "F7 and F14": "1 Fe at 1.89 to 1.99 Å, 1 Zn at 1.96 to 2.07 Å (Fe–F–Zn 129 to 135°) and 1 Ba at 2.89 Å"}, "shortest_distances_of_other_pairs_Å": {"Zn–Fe": 3.2, "Ba–Fe": 3.68, "Ba–Zn": 3.7}, "lowest_mixture_of_other_formulas": [{"formula": "BaFeF6", "space_group": "C2/m", "share_of_atoms": 0.842, "formation_energy_eV_per_atom": -2.986, "structure_is_by_analogy": true}, {"formula": "ZnF2", "space_group": "P4_2/mnm", "share_of_atoms": 0.158, "formation_energy_eV_per_atom": -2.605, "structure_is_from": "the Materials Project"}], "energy_above_that_mixture_meV_per_atom": 57}, "structure": {"cell": {"a": 5.643, "b": 9.884, "c": 9.358, "beta": 94.07}, "sites": [["Ba", "2a", 0, 0.0416, 0], ["Ba", "2a", 0.5025, 0.4599, 0.0025], ["Zn", "2a", 0.0514, 0.3568, 0.6964], ["Fe", "2a", 0.5428, 0.1292, 0.6955], ["Fe", "2a", 0.9343, 0.346, 0.3087], ["F", "2a", 0.0248, 0.4339, 0.5004], ["F", "2a", 0.087, 0.1877, 0.3654], ["F", "2a", 0.1391, 0.2911, 0.8898], ["F", "2a", 0.2124, 0.4632, 0.2521], ["F", "2a", 0.2541, 0.0552, 0.7454], ["F", "2a", 0.3178, 0.2253, 0.0786], ["F", "2a", 0.3833, 0.2917, 0.6436], ["F", "2a", 0.4931, 0.0613, 0.5227], ["F", "2a", 0.6179, 0.1975, 0.8672], ["F", "2a", 0.6372, 0.3175, 0.378], ["F", "2a", 0.7253, 0.0185, 0.246], ["F", "2a", 0.7734, 0.4658, 0.7543], ["F", "2a", 0.8395, 0.2919, 0.1196], ["F", "2a", 0.8486, 0.2034, 0.6361]], "relaxed_in": "r²SCAN+U (U = 2.5 eV on Fe)", "before_relaxation": {"source": "a calculated one from the Materials Project", "space_group": "Pc", "cell": {"a": 5.737, "b": 10.123, "c": 9.542, "beta": 94.2}, "sites": [["Ba", "2a", 0, 0.0422, 0], ["Ba", "2a", 0.4911, 0.4504, 0.0082], ["Zn", "2a", 0.0446, 0.3567, 0.6975], ["Fe", "2a", 0.5388, 0.1312, 0.6957], ["Fe", "2a", 0.9264, 0.35, 0.3145], ["F", "2a", 0.0213, 0.4357, 0.5041], ["F", "2a", 0.073, 0.1922, 0.3708], ["F", "2a", 0.1273, 0.2913, 0.8888], ["F", "2a", 0.2031, 0.463, 0.2557], ["F", "2a", 0.2525, 0.0558, 0.7449], ["F", "2a", 0.3155, 0.2199, 0.0823], ["F", "2a", 0.3716, 0.2931, 0.6449], ["F", "2a", 0.4874, 0.0619, 0.5213], ["F", "2a", 0.6148, 0.1988, 0.8694], ["F", "2a", 0.6291, 0.3271, 0.3829], ["F", "2a", 0.7305, 0.014, 0.2455], ["F", "2a", 0.7698, 0.4662, 0.756], ["F", "2a", 0.835, 0.2942, 0.1273], ["F", "2a", 0.8375, 0.2075, 0.6348]]}}, "notes_on_the_results": {"notes": ["A learned potential took the first steps in at least one of the crystal's relaxations, and DFT finished the one that gave this structure. No distortion of lower symmetry was looked for, except any that an order of spins or orbitals brings, so the crystal may be unstable against one.", "Through its 12 F, Ba1 shares a face with 1 Fe, edges with 4 Ba and 2 Fe, and corners with 2 Ba, 2 Zn and 3 Fe. Through its 12 F, Ba2 shares faces with 1 Zn and 1 Fe, edges with 4 Ba, 2 Zn and 2 Fe, and corners with 2 Ba, 1 Zn and 3 Fe. Through its 6 F, Zn shares a face with 1 Ba, edges with 2 Ba and 1 Fe, and corners with 3 Ba and 3 Fe. Through its 6 F, Fe1 shares a face with 1 Ba, edges with 2 Ba, and corners with 3 Ba and 2 Zn. Through its 6 F, Fe2 shares a face with 1 Ba, edges with 2 Ba and 1 Zn, and corners with 3 Ba and 1 Zn.", "The magnetic order is undecided, since the lowest states are too close to rank with confidence.", "Occupations of the d shells' natural orbitals, out of 1 for each spin, with U = 2.5 eV on Fe: Fe1, majority 0.99 × 4, 0.62 and minority 0.33, 0.27, 0.15, 0.14, 0.13; Fe2, majority 0.99 × 5 and minority 0.20 × 2, 0.10, 0.09, 0.08.", "The electrons with a U may settle in several states, and this is the lowest that a search found in this cell.", "The band gap is direct, at Γ. Both edges of the gap belong to the majority spin."]}, "run_times": {"relaxation_and_ground_state": ["The learned potential PET-OMat, first guess at the structure, which DFT may not use (38 atoms): 14 s on 4 vCPUs (AMD EPYC).", "r²SCAN+U single point, 33 runs: from 17 s (38 atoms, 12 k-points, spin-polarised, light settings) to 2.0 min (38 atoms, 84 k-points, spin-polarised) on 16 vCPUs, summing to 28 min.", "r²SCAN+U search for the lowest filling of the orbitals, 3 runs (38 atoms, 6 k-points, spin-polarised, light settings): 54 s to 4.3 min each on 4 vCPUs (AMD EPYC), summing to 8.1 min.", "r²SCAN+U search for the lowest filling of the orbitals, 2 runs (38 atoms, 6 k-points, spin-polarised, light settings): 52 to 76 s each on 16 vCPUs (Intel Xeon).", "r²SCAN+U relaxation, 2 runs (38 atoms, spin-polarised): 54 s (20 k-points, 8 steps) and 2.1 min (45 k-points, 9 steps) on 16 vCPUs (AMD EPYC).", "r²SCAN+U single point, 83 runs (spin-polarised): from 19 s (38 atoms, 12 k-points, light settings) to 35 min (76 atoms, 40 k-points) on 16 vCPUs (Intel Xeon), summing to 3.6 h.", "r²SCAN+U relaxation (38 atoms, 45 k-points, spin-polarised, 7 steps): 5.8 min on 16 vCPUs (Intel Xeon).", "r²SCAN+U single point with band energies, 2 runs (38 atoms, 84 k-points, spin-polarised): 1.8 min (bands at 5 k-points) and 4.2 min (bands at 94 k-points) on 16 vCPUs (Intel Xeon).", "Together these used 70 vCPU-hours."]}}